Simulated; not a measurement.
{"material": "amorphous SiO₂/largely crystalline HfO₂ with an oxide layer of 75% Al and 25% Ce", "family": "dipole layers between amorphous silica and largely crystalline hafnia", "design": {"dopant": "Al", "codopant": "Ce", "share": 25}, "added_cations_1e14_per_cm2": {"Al": 5.44, "Ce": 1.81}, "method": "Learned potentials made this structure. NEP89 quenched the two films, and PET-MAD relaxed them, and then, with every mass set to 25 u, melted the middle of the stack at 5000 K, held it at 3200 K for 4.5 ps, cooled it to 1400 K in 9 ps and then to 100 K, and relaxed it. r²SCAN at 500 eV (PAW, Γ point, dipole correction) then relaxed it for up to 12 steps, towards 0.12 eV/Å. Atoms tagged 0 stayed where the potentials put them, and those tagged 2 moved as one body. The undoped stacks' and crystalline oxides' values were calculated beforehand in the DFT code, with the same PAW files. A threshold shift is the vacuum step of a blank, which is the same stack with a layer of HfO₂, less this stack's.", "check_against_measurements": "This method missed its check: for six elements, differences between mean shifts were 0.32 V off, where 0.25 was allowed and predicting no change gives 0.44. That supports a large change's direction, and not its size. The other quantities are unchecked. Measured with Al alone, in other stacks: +40 mV for each 10¹⁴/cm² (Suarez-Segovia et al., IEEE Electron Device Letters), and +0.12 V for 0.56 nm of its oxide (Zheng et al., IEEE Transactions on Electron Devices, 2022). No measured shift was compared for Ce.", "limits": "There is no silicon channel, gate metal or fixed charge, and the layer was put at the interface by hand. The potentials have no explicit long-range electrostatics. PET-MAD's energies favour large dipoles more than r²SCAN's do, so it probably exaggerates differences between layers. The slab's free faces can set its gap. The melt's height is fixed by an assumed volume for each oxide, which the added thickness mostly repeats.", "note": "This is one small glass. Its step scatters from glass to glass by 0.6 to 1.2 V, depending on the layer, so only the mean of many is a prediction. A state's shares are as the DFT code divides it among the atoms, and another division would give other shares.", "zero_of_the_shifts": "The blank only adds HfO₂ to HfO₂, which should shift nothing, yet its vacuum step lies 0.26 ± 0.05 V from that of the stack with no layer, for an unknown cause. So the zero of these shifts is unsure by about that much, and those from the blank were mostly more negative than the measured ones. This layer's mean shift is negative from the blank and positive from the stack with no layer, so the calculation doesn't show which way it moves a threshold.", "threshold_shift_of_all_cells_V": {"mean": -0.021, "standard_error": 0.073, "cells": 122, "mean_from_the_stack_with_no_layer": 0.248}, "r2SCAN": {"vacuum_step_hafnia_less_silica_eV": -1.683, "slab_gap_eV": 1.895, "highest_filled_state_shares": {"O": 0.95, "Si": 0.02, "Hf": 0.01, "Ce": 0.0, "Al": 0.01}, "lowest_empty_state_shares": {"O": 0.04, "Si": 0.0, "Hf": 0.0, "Ce": 0.96, "Al": 0.0}, "threshold_shift_V": 0.949, "largest_force_left_eV_per_angstrom": 0.096, "dopants": {"Al": {"effective_coordination_number": 3.91, "oxygen_bond_angstrom": 1.779, "share_of_its_oxygens_on_Si": 0.5, "share_of_its_oxygens_on_Hf": 0.4}, "Ce": {"effective_coordination_number": 3.56, "oxygen_bond_angstrom": 2.134, "share_of_its_oxygens_on_Si": 0.22, "share_of_its_oxygens_on_Hf": 0.56}}, "Si_O_Si_bridges": 43, "oxygens_on_one_Si": 10, "O_O_bonds": 0}, "structure_from_the_learned_potentials": {"cell_angstrom": [10.5, 10.5, 29.0], "elements": "O O Si O O O O O O O Si O O O Si Si O O Si Si O O Si Si O O Si O Si Si O Si Si Si Si Si O Si Si O Si O Si O O O O O Si O O O O O O Si O O O O O O O Si O O Si O O O O O O Hf Hf Hf O O O Hf O O O O O Hf O O O Hf Hf Hf O O O Hf O O O O O Hf O O O O O O O Hf O O O O Hf O Hf O O Hf Hf O O O Hf O O O O O Hf O Hf Hf Hf Hf O Hf O O O Hf O Hf O Ce O O Al O Al Al O O O O Al O Ce O Al O Al O O", "tags": "101000101101001011110110100000111000111111111010111100001000001000010111221122212111221111121222212112122121221211111212211122222221111211122221111111111111111111111", "positions_angstrom": [[8.322, 8.794, 10.085], [10.096, 2.97, 6.182], [0.892, 9.804, 11.526], [10.276, 7.886, 8.306], [8.275, 9.634, 7.662], [0.673, 5.413, 7.424], [8.51, 5.409, 10.178], [6.567, 9.819, 5.517], [1.296, 6.263, 9.864], [0.573, 0.567, 12.461], [7.968, 6.648, 6.531], [5.843, 6.059, 13.265], [10.433, 0.871, 7.727], [6.603, 4.826, 8.523], [6.434, 7.574, 13.051], [10.237, 1.318, 6.172], [4.725, 3.556, 12.922], [3.234, 1.499, 13.525], [0.587, 5.448, 13.671], [1.656, 4.921, 10.725], [8.426, 7.992, 5.675], [3.959, 1.744, 11.115], [5.964, 4.546, 12.669], [3.906, 7.888, 8.081], [3.604, 6.714, 11.497], [9.047, 0.356, 5.548], [1.273, 0.52, 8.558], [5.052, 3.951, 6.702], [8.095, 9.594, 6.049], [8.754, 8.41, 8.614], [6.057, 6.813, 10.204], [4.763, 7.602, 10.814], [3.245, 2.506, 9.896], [2.573, 0.771, 6.018], [4.541, 2.48, 7.152], [5.128, 10.182, 6.182], [2.174, 8.956, 12.028], [8.784, 3.484, 12.862], [8.609, 8.764, 11.684], [1.676, 5.385, 12.328], [6.879, 5.458, 9.98], [5.451, 8.436, 12.024], [4.484, 1.932, 12.636], [2.929, 4.067, 10.279], [0.844, 4.822, 15.105], [2.347, 10.496, 7.454], [7.278, 3.878, 13.419], [4.578, 6.407, 7.932], [9.376, 4.021, 10.147], [0.376, 3.99, 10.706], [7.908, 7.436, 12.346], [6.248, 4.471, 11.094], [7.896, 7.128, 8.1], [5.435, 1.147, 6.864], [3.135, 2.264, 6.356], [9.962, 4.317, 7.144], [9.717, 4.821, 13.073], [4.354, 2.448, 8.759], [2.32, 7.533, 7.842], [6.473, 6.124, 6.174], [8.878, 5.3, 6.421], [1.109, 0.936, 5.337], [4.149, 8.454, 9.577], [0.96, 6.769, 8.318], [9.624, 3.639, 8.591], [4.681, 8.892, 7.068], [5.628, 5.337, 7.325], [1.9, 1.857, 9.274], [3.78, 10.468, 5.258], [8.045, 10.051, 12.435], [1.057, 2.062, 15.078], [0.969, 10.095, 9.878], [5.801, 5.722, 21.731], [7.056, 2.22, 23.312], [8.669, 4.13, 18.175], [6.08, 2.252, 19.639], [8.524, 5.724, 21.918], [5.802, 2.221, 21.73], [5.764, 0.471, 23.687], [3.419, 7.408, 18.379], [5.762, 7.477, 23.687], [9.921, 0.504, 19.816], [7.166, 3.998, 19.649], [2.01, 1.086, 19.102], [0.509, 3.973, 23.679], [9.64, 7.473, 22.205], [9.912, 7.52, 20.032], [7.284, 7.677, 19.538], [10.046, 5.77, 18.038], [3.679, 0.336, 18.25], [3.183, 1.908, 15.416], [7.058, 9.219, 23.312], [10.09, 10.19, 15.133], [3.276, 2.223, 21.927], [5.804, 9.218, 21.729], [9.638, 3.972, 22.204], [0.51, 0.472, 23.68], [9.846, 4.009, 20.056], [8.526, 9.222, 21.919], [0.988, 7.056, 13.769], [7.151, 0.42, 19.905], [4.388, 7.475, 22.217], [6.489, 8.602, 14.276], [8.205, 7.471, 23.735], [2.95, 3.973, 23.739], [8.26, 9.676, 17.691], [5.762, 3.975, 23.688], [4.705, 3.975, 20.109], [8.203, 3.973, 23.731], [1.801, 9.221, 23.312], [1.966, 3.874, 19.744], [0.508, 7.472, 23.68], [4.98, 9.187, 18.018], [2.677, 7.788, 16.469], [6.182, 5.824, 19.55], [4.784, 5.719, 18.109], [0.647, 2.347, 19.561], [0.552, 5.717, 21.723], [5.097, 2.586, 15.555], [1.802, 5.72, 23.311], [7.057, 5.723, 23.312], [2.284, 5.717, 18.13], [1.958, 7.328, 19.962], [7.441, 0.271, 15.188], [9.639, 0.473, 22.206], [3.274, 9.225, 21.926], [2.949, 0.473, 23.742], [3.274, 5.724, 21.925], [0.548, 2.22, 21.725], [8.205, 0.471, 23.734], [4.39, 0.473, 22.218], [4.675, 0.452, 20.116], [8.847, 7.472, 18.1], [0.881, 9.076, 19.66], [6.03, 9.214, 19.677], [4.39, 3.975, 22.215], [4.739, 7.469, 20.08], [3.515, 4.097, 18.404], [7.552, 5.843, 17.981], [0.551, 9.218, 21.724], [8.522, 2.222, 21.918], [1.803, 2.222, 23.311], [2.948, 7.473, 23.74], [0.827, 5.681, 19.59], [2.635, 9.24, 18.81], [0.928, 8.387, 15.793], [8.674, 3.078, 11.282], [9.08, 7.879, 16.055], [8.455, 0.547, 18.755], [8.356, 3.892, 16.196], [8.544, 9.577, 15.89], [0.84, 3.429, 16.186], [3.053, 0.246, 16.353], [4.671, 2.241, 18.188], [0.209, 8.618, 17.867], [5.794, 1.103, 13.084], [2.164, 7.262, 12.336], [7.785, 2.072, 18.106], [7.116, 2.45, 15.517], [2.543, 3.345, 16.758], [6.766, 10.247, 13.598], [9.157, 2.245, 13.814], [10.498, 1.072, 14.035], [10.217, 8.667, 11.739], [10.484, 2.994, 17.7]]}, "structure_after_r2SCAN": {"cell_angstrom": [10.5, 10.5, 29.0], "elements": "O O Si O O O O O O O Si O O O Si Si O O Si Si O O Si Si O O Si O Si Si O Si Si Si Si Si O Si Si O Si O Si O O O O O Si O O O O O O Si O O O O O O O Si O O Si O O O O O O Hf Hf Hf O O O Hf O O O O O Hf O O O Hf Hf Hf O O O Hf O O O O O Hf O O O O O O O Hf O O O O Hf O Hf O O Hf Hf O O O Hf O O O O O Hf O Hf Hf Hf Hf O Hf O O O Hf O Hf O Ce O O Al O Al Al O O O O Al O Ce O Al O Al O O", "tags": "101000101101001011110110100000111000111111111010111100001000001000010111221122212111221111121222212112122121221211111212211122222221111211122221111111111111111111111", "positions_angstrom": [[8.343, 8.802, 10.09], [10.096, 2.97, 6.182], [0.922, 9.852, 11.536], [10.276, 7.886, 8.306], [8.275, 9.634, 7.662], [0.673, 5.413, 7.424], [8.552, 5.421, 10.163], [6.567, 9.819, 5.517], [1.307, 6.274, 9.869], [0.675, 0.607, 12.513], [7.968, 6.648, 6.531], [5.906, 6.069, 13.27], [10.433, 0.871, 7.727], [6.603, 4.826, 8.523], [6.449, 7.61, 13.054], [10.237, 1.318, 6.172], [4.751, 3.589, 12.844], [3.204, 1.663, 13.534], [0.597, 5.5, 13.609], [1.685, 4.925, 10.71], [8.426, 7.992, 5.675], [3.934, 1.719, 11.103], [6.015, 4.561, 12.661], [3.906, 7.888, 8.081], [3.636, 6.699, 11.466], [9.047, 0.356, 5.548], [1.273, 0.52, 8.558], [5.052, 3.951, 6.702], [8.095, 9.594, 6.049], [8.754, 8.41, 8.614], [6.099, 6.829, 10.183], [4.796, 7.598, 10.792], [3.238, 2.497, 9.884], [2.573, 0.771, 6.018], [4.541, 2.48, 7.152], [5.128, 10.182, 6.182], [2.21, 8.968, 11.954], [8.833, 3.48, 12.856], [8.611, 8.825, 11.693], [1.716, 5.38, 12.317], [6.92, 5.475, 9.962], [5.463, 8.43, 12.005], [4.47, 1.963, 12.609], [2.95, 4.063, 10.27], [0.827, 4.989, 15.099], [2.347, 10.496, 7.454], [7.322, 3.857, 13.407], [4.578, 6.407, 7.932], [9.4, 4.023, 10.144], [0.405, 3.997, 10.69], [7.937, 7.487, 12.371], [6.325, 4.492, 11.094], [7.896, 7.128, 8.1], [5.435, 1.147, 6.864], [3.135, 2.264, 6.356], [9.962, 4.317, 7.144], [9.738, 4.844, 13.032], [4.354, 2.448, 8.759], [2.32, 7.533, 7.842], [6.473, 6.124, 6.174], [8.878, 5.3, 6.421], [1.109, 0.936, 5.337], [4.166, 8.456, 9.57], [0.96, 6.769, 8.318], [9.624, 3.639, 8.591], [4.681, 8.892, 7.068], [5.628, 5.337, 7.325], [1.891, 1.874, 9.25], [3.78, 10.468, 5.258], [8.008, 10.103, 12.428], [1.147, 2.212, 15.157], [0.96, 10.122, 9.886], [5.85, 6.038, 21.755], [7.105, 2.536, 23.336], [8.706, 4.425, 18.181], [6.168, 2.555, 19.664], [8.573, 6.04, 21.942], [5.851, 2.537, 21.754], [5.813, 0.787, 23.711], [3.425, 7.788, 18.396], [5.811, 7.793, 23.711], [10.064, 0.79, 19.78], [7.221, 4.3, 19.676], [2.231, 1.75, 18.917], [0.558, 4.289, 23.703], [9.689, 7.789, 22.229], [9.922, 7.795, 20.063], [7.297, 7.961, 19.588], [10.056, 6.071, 18.035], [3.781, 0.692, 18.248], [3.342, 2.265, 15.371], [7.107, 9.535, 23.336], [10.211, 10.278, 15.185], [3.325, 2.539, 21.951], [5.853, 9.534, 21.753], [9.688, 4.288, 22.228], [0.559, 0.788, 23.704], [9.898, 4.327, 20.064], [8.575, 9.538, 21.943], [0.991, 7.109, 13.675], [7.243, 0.692, 19.934], [4.437, 7.791, 22.241], [6.458, 8.655, 14.265], [8.254, 7.787, 23.759], [3.0, 4.289, 23.763], [8.354, 9.956, 17.722], [5.812, 4.291, 23.712], [4.75, 4.291, 20.121], [8.252, 4.289, 23.755], [1.85, 9.537, 23.336], [2.001, 4.266, 19.802], [0.558, 7.788, 23.704], [4.986, 9.431, 18.073], [2.658, 8.147, 16.474], [6.17, 6.101, 19.572], [4.771, 6.044, 18.149], [0.723, 2.698, 19.576], [0.601, 6.033, 21.747], [5.225, 3.022, 15.449], [1.851, 6.036, 23.335], [7.106, 6.039, 23.336], [2.294, 6.057, 18.126], [1.999, 7.675, 19.966], [7.484, 0.388, 15.185], [9.688, 0.789, 22.23], [3.323, 9.541, 21.95], [2.999, 0.789, 23.766], [3.324, 6.04, 21.949], [0.598, 2.536, 21.749], [8.254, 0.787, 23.758], [4.439, 0.789, 22.242], [4.747, 0.772, 20.122], [8.814, 7.729, 18.159], [0.848, 9.341, 19.655], [6.058, 9.507, 19.719], [4.439, 4.291, 22.239], [4.751, 7.791, 20.118], [3.523, 4.402, 18.424], [7.548, 6.116, 18.008], [0.6, 9.534, 21.748], [8.571, 2.538, 21.942], [1.852, 2.538, 23.335], [2.997, 7.789, 23.764], [0.861, 6.012, 19.598], [2.57, 9.687, 18.792], [0.806, 8.24, 15.807], [8.722, 3.067, 11.282], [9.004, 8.062, 16.088], [8.542, 0.825, 18.788], [8.379, 4.121, 16.212], [8.644, 9.804, 15.931], [0.921, 3.614, 16.202], [3.538, 0.644, 16.309], [4.859, 2.586, 18.161], [0.224, 8.77, 17.868], [5.746, 1.112, 13.099], [2.202, 7.288, 12.27], [7.899, 2.351, 18.153], [7.19, 2.617, 15.572], [2.637, 3.685, 16.715], [6.766, 10.305, 13.634], [9.266, 2.295, 13.848], [10.652, 1.16, 14.092], [10.218, 8.76, 11.782], [10.548, 3.311, 17.721]]}, "run_times": ["melt and quench of 2 cells with the learned potential PET-MAD, 64 runs (165 atoms): 2,062 to 5,563 s each on 4 vCPUs (AMD EPYC, Intel Xeon).", "r²SCAN relaxation, 128 runs (165 atoms): 349 to 7,947 s each on 16 vCPUs (AMD EPYC, Intel Xeon).", "HSE06 single point, 4 runs (165 atoms): 695 to 924 s each on 16 vCPUs (AMD EPYC)."]}